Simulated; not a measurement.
{"property": "formation energy and charge levels of a defect in a 2D semiconductor or insulator", "host": "monolayer GaSe (GaSe type)", "formula": "GaSe", "defect": "an interstitial of Ti inside the layer", "symbol": "Ti_i", "series": ["Interstitials in monolayer GaSe, with what is put in changing", "Monolayers with Ti as an interstitial, with the host changing"], "method": "Plane-wave PAW DFT in our DFT code, on a free-standing monolayer that repeats only in its plane, with no symmetry and no vibrations. r²SCAN+rVV10 made 138 rough relaxations in a cell of 48 sites at one k-point, from different sites, remade bonds, random moves and net spins, and from the lowest neutral shapes among 120 relaxations in a learned potential. The search had no starts from the learned potential PET-MAD. In 3,051 other cases its starts gave a neutral form over 0.1 eV (4% of a typical gap) below the other first starts' in 1.0%, and such a form of another defect in 2.4%. That test covered only neutral states. r²SCAN+rVV10 relaxed the lowest few at each charge in the main cell of 144 sites at Γ, and HSE06, which has no dispersion here, relaxed the lowest few of those, and each charge's shape at the next. r²SCAN+rVV10 also tried HSE06's lowest. rev-vdW-DF2 relaxed only r²SCAN+rVV10's lowest, or failing that HSE06's. Each of these three functionals has its own lattice, which is held. Forces were brought under 0.025 eV/Å. The charges from −2 to +2 were tried. The screened hybrid is a single point on HSE06's structure. It is r²SCAN with a share of exact exchange that follows the sheet's calculated screening, from 13% at short range to 100% at long range. Spin–orbit coupling is only in the values that name it, which are single points with any moment along the normal. Each listed charge's lowest state in the main cell was tested by our DFT code's search for lower electronic states. A charged cell is corrected to a lone defect by our own form of the dielectric-slab correction (after Komsa and others, Phys. Rev. X 4, 031044), with r²SCAN+rVV10's static polarisabilities and the far atoms' potentials.", "lab_check_and_known_error": "This kind missed its lab check for levels, sites and ionisation energies, and passed it for the type of doping. The levels were measured by tunnelling in Mo and W dichalcogenides on substrates, while these sheets are free, and are themselves uncertain by 0.1 to 0.35 eV. With spin–orbit shifts added, HSE06's one-electron levels missed 21 measured depths by 0.30 eV on average (14% of the gap, against a mark of 10%), mostly by being shallower, and ordered 87% of clearly different pairs rightly. Its charge transition levels missed 12 by 0.29 eV (15%), the screened hybrid's by 0.27 (14%), and both ordered only 55% rightly. HSE06 had the measured type of doping in 24 of 26 cases, and the site, shape or spin in 10 of 14, some of them measured on thicker crystals, and two hosts' ionisation energies missed by 3% on average. Before doubtful measurements were set aside those were 25 of 29, 10 of 15 and, for three hosts, 6%. No formation energy was checked against a measurement. In r²SCAN+rVV10, and mostly in Mo and W dichalcogenides, a cell about twice as large moved formation energies and levels by 0.02 eV on average (under 1% of the mean energy or gap), though a shallow carrier's can move by 0.2. In that functional VASP repeated 49 formation energies to 0.02 eV on average (0.7% of their mean size), and 99 levels to under 0.01 eV (0.3% of the gap). In 59 cases from across this kind, a search with three times the starts found an HSE06 state that was over 0.1 eV lower (4% of a typical gap) at 10 of 195 charges, by up to 0.85 eV, though at none in a Mo or W dichalcogenide.", "definitions": "A defect counts as named while its guests stay near their sites and no other atom leaves its own by most of a bond. Other defects of the same atoms, such as swaps, weren't searched in full. Charge transition levels are thermodynamic, between the lowest shapes and spins found at each charge, and include the weakly screened energy of charging a sheet in vacuum. Of the band gaps, only the screened hybrid's and G₀W₀'s have that energy too, so a level just beyond another method's edge (a negative depth) can be inside a free sheet's gap. The screened hybrid's depths can be a few tenths of an eV too large, as its gap is mostly wider than G₀W₀'s and lacks spin–orbit coupling. A substrate or a dielectric would narrow the gap, and make donors and acceptors shallower. A carrier spreads over the cell if its mean weight on the outer half of the atoms is over 60% of that on all. A charge that is only such a carrier isn't counted, and a method that doesn't hold a charge has no value for its levels. A defect that is positive at mid-gap acts as a donor, and one that is negative as an acceptor, while a neutral one may still be a deep trap. There two charges are given where a level lies within 0.1 eV, and a neutral defect's spread carrier counts as given up. The screening length is 2π times the in-plane polarisability. One-electron levels are Kohn–Sham eigenvalues above that method's valence band, aligned by the far atoms with no charge correction. They're among the ten bands on either side of the last filled one, less those that spread over the cell. Without spin or spin–orbit coupling each holds two electrons. HSE06's solid reservoirs have r²SCAN+rVV10's cells, which are scaled to its own minimum unless they hold layers, chains or molecules. In a limit that is rich in one of the host's elements, the monolayer sets the other's, and no further compound is considered. A method in which the monolayer is unstable against its elements has no such limits. Heights count from the bent sheet, and nearest atoms are in Å from the defect's middle, with z along the normal. Moments are Hirshfeld's. A small v is a vacancy.", "notes": ["In HSE06 and r²SCAN+rVV10 neutral Ti_i is metastable, since the same atoms are lower as another defect, which is described at the end. No barrier between them was calculated, and no other neutral value is of that form.", "Ti_i(+1) is counted, in r²SCAN+rVV10 and the runs that start from it, with a net spin of 3 μB and another shape. There: One Ti lies in the sheet's middle plane, in line with a site of Se along the normal, with 6 Ga at 2.61 (×4) and 2.65 (×2) Å and 2 Se at 2.66 Å.", "Ti_i(+1) has another spin within 0.05 eV in HSE06, so its spin is undecided.", "Ti_i(-1) has another spin within 0.05 eV in HSE06, so its spin is undecided.", "In the screened hybrid the charge -2 is stable over less than 0.15 eV, which is within the method's error."], "host_values": {"lattice_constants_Å": {"HSE06": [3.776], "r²SCAN+rVV10": [3.751], "rev-vdW-DF2": [3.793]}, "bonds_in_HSE06_Å": {"Ga–Ga": [2.46], "Ga–Se": [2.47]}, "band_gap_eV": {"HSE06": 2.85, "screened hybrid": 3.74, "r²SCAN+rVV10": 2.59, "rev-vdW-DF2": 1.86, "r²SCAN+rVV10 with spin–orbit coupling": 2.57, "G₀W₀ from r²SCAN, on HSE06's structure": 3.68}, "valence_band_from_the_vacuum_eV": {"HSE06": -6.31, "screened hybrid": -6.79, "r²SCAN+rVV10": -6.08, "rev-vdW-DF2": -6.02, "r²SCAN+rVV10 with spin–orbit coupling": -6.06}, "static_screening_length_in_r²SCAN+rVV10_Å": 37.5, "carriers_trapped_by_the_perfect_sheet": {"about": "In the same cells and methods, the sheet with no defect was searched for a pair of holes or of electrons that traps itself, from joined atoms and broken bonds, and in HSE06 for a single carrier, from a few distortions. A positive depth means that they are lower trapped than in the band, and a negative one that the state is metastable. No barrier to trapping was calculated, and none of this was checked against a measurement.", "states": [{"carriers": "two electrons", "structure_in_HSE06": "One Ga lies 0.44 Å inwards and 0.91 Å sideways from a site of Ga, with 2 Ga at 2.42 and 2.65 Å and 2 Se at 2.49 Å. From it, that site's other neighbours are 1 Se at 3.48 Å. One Ga lies 0.45 Å inwards and 0.92 Å sideways from a site of Ga, with 2 Ga at 2.42 and 2.65 Å and 2 Se at 2.48 and 2.50 Å. From it, that site's other neighbours are 1 Se at 3.50 Å. Those two sites are 4.51 Å apart.", "transition": "(0/-2)", "below_the_conduction_band_eV": {"HSE06": -0.55, "screened hybrid": -0.11, "r²SCAN+rVV10": -0.57}}, {"carriers": "a hole", "structure_in_HSE06": "No bond is made or broken. The largest moment is 0.08 μB, on Se.", "transition": "(+1/0)", "above_the_valence_band_eV": {"HSE06": -0.27, "screened hybrid": 0.17}}, {"carriers": "two holes", "structure_in_HSE06": "Of the host's atoms, these have drawn apart: Ga–Ga from 2.46 to 4.26 Å.", "transition": "(+2/0)", "above_the_valence_band_eV": {"HSE06": -0.57, "screened hybrid": -0.21, "r²SCAN+rVV10": -0.91}}]}, "formation_energy_eV_per_formula_unit": {"HSE06": -1.42, "r²SCAN+rVV10": -1.26, "rev-vdW-DF2": -1.06}}, "formation_energy_when_neutral_eV": {"caution": "Some of these results are doubtful; see the notes after them.", "from hcp Ti": {"HSE06": 2.12, "r²SCAN+rVV10": 2.38, "rev-vdW-DF2": 2.3}, "notes_on_the_results": {"caution": ["At the charge 0 the same atoms were 0.9 eV lower as another defect, in HSE06, which isn't counted."]}}, "energy_released_as_the_free_neutral_atom_joins_the_sheet_eV": {"HSE06": 1.97, "r²SCAN+rVV10": 2.5, "rev-vdW-DF2": 3.11}, "charge_with_the_Fermi_level_at_mid_gap": {"HSE06": "0", "screened hybrid": "0", "r²SCAN+rVV10": "0", "rev-vdW-DF2": "0"}, "charges_stable_within_the_gap": {"HSE06": [2, 1, 0, -1], "screened hybrid": [2, 1, 0, -1, -2]}, "charge_transition_levels": [{"transition": "(+2/+1)", "caution": "Some of these results are doubtful; see the notes after them.", "from_the_vacuum_eV": {"HSE06": -5.88, "screened hybrid": -5.93, "r²SCAN+rVV10": -5.97, "rev-vdW-DF2": -6.12, "r²SCAN+rVV10 with spin–orbit coupling": -5.97}, "above_the_valence_band_eV": {"HSE06": 0.43, "screened hybrid": 0.87, "r²SCAN+rVV10": 0.11, "rev-vdW-DF2": -0.11, "r²SCAN+rVV10 with spin–orbit coupling": 0.09}, "below_the_conduction_band_eV": {"HSE06": 2.41, "screened hybrid": 2.87, "r²SCAN+rVV10": 2.48, "rev-vdW-DF2": 1.97, "r²SCAN+rVV10 with spin–orbit coupling": 2.48}, "notes_on_the_results": {"caution": ["At the charge +1, r²SCAN+rVV10 has another shape or spin than HSE06, and rev-vdW-DF2 starts from that."]}}, {"transition": "(+1/0)", "caution": "Some of these results are doubtful; see the notes after them.", "from_the_vacuum_eV": {"HSE06": -4.99, "screened hybrid": -5.06, "r²SCAN+rVV10": -5.02, "rev-vdW-DF2": -5.31, "r²SCAN+rVV10 with spin–orbit coupling": -5.02}, "above_the_valence_band_eV": {"HSE06": 1.32, "screened hybrid": 1.73, "r²SCAN+rVV10": 1.06, "rev-vdW-DF2": 0.71, "r²SCAN+rVV10 with spin–orbit coupling": 1.03}, "below_the_conduction_band_eV": {"HSE06": 1.53, "screened hybrid": 2.0, "r²SCAN+rVV10": 1.53, "rev-vdW-DF2": 1.16, "r²SCAN+rVV10 with spin–orbit coupling": 1.54}, "notes_on_the_results": {"caution": ["At the charge +1, r²SCAN+rVV10 has another shape or spin than HSE06, and rev-vdW-DF2 starts from that. At the charge 0 the same atoms were 0.9 eV lower as another defect, in HSE06, which isn't counted."]}}, {"transition": "(0/-1)", "caution": "Some of these results are doubtful; see the notes after them.", "from_the_vacuum_eV": {"HSE06": -3.73, "screened hybrid": -3.74, "r²SCAN+rVV10": -3.86, "rev-vdW-DF2": -4.23, "r²SCAN+rVV10 with spin–orbit coupling": -3.86}, "above_the_valence_band_eV": {"HSE06": 2.58, "screened hybrid": 3.06, "r²SCAN+rVV10": 2.23, "rev-vdW-DF2": 1.79, "r²SCAN+rVV10 with spin–orbit coupling": 2.2}, "below_the_conduction_band_eV": {"HSE06": 0.26, "screened hybrid": 0.68, "r²SCAN+rVV10": 0.36, "rev-vdW-DF2": 0.08, "r²SCAN+rVV10 with spin–orbit coupling": 0.37}, "notes_on_the_results": {"caution": ["At the charge 0 the same atoms were 0.9 eV lower as another defect, in HSE06, which isn't counted."]}}, {"transition": "(-1/-2)", "from_the_vacuum_eV": {"HSE06": -3.02, "screened hybrid": -3.06, "r²SCAN+rVV10": -3.01, "rev-vdW-DF2": -3.04, "r²SCAN+rVV10 with spin–orbit coupling": -3.0}, "above_the_valence_band_eV": {"HSE06": 3.29, "screened hybrid": 3.73, "r²SCAN+rVV10": 3.08, "rev-vdW-DF2": 2.97, "r²SCAN+rVV10 with spin–orbit coupling": 3.05}, "below_the_conduction_band_eV": {"HSE06": -0.44, "screened hybrid": 0.01, "r²SCAN+rVV10": -0.49, "rev-vdW-DF2": -1.11, "r²SCAN+rVV10 with spin–orbit coupling": -0.49}, "notes_on_the_results": {"caution": ["In HSE06 and the screened hybrid the perfect sheet's own level for trapped electrons is deeper than this one or within 0.2 eV of it, so in this step the defect holds them little better, if at all."]}}], "agreement_of_the_methods": "HSE06, r²SCAN+rVV10 and rev-vdW-DF2 agree on the sign of the formation energy from the elements, and span 0.26 eV, or 11% of the largest. HSE06, screened hybrid, r²SCAN+rVV10 and rev-vdW-DF2 agree on its charge at mid-gap. From the vacuum, the 4 functionals' (+2/+1) levels span 0.24 eV, or 8% of HSE06's gap. From the vacuum, the 4 functionals' (+1/0) levels span 0.32 eV, or 11% of HSE06's gap. From the vacuum, the 4 functionals' (0/-1) levels span 0.50 eV, or 18% of HSE06's gap. From the vacuum, the 4 functionals' (-1/-2) levels span 0.05 eV, or 2% of HSE06's gap.", "states": [{"charge": 2, "method": "HSE06", "net_spin_μB": 2, "structure": "One Ti lies in the sheet's middle plane, with 6 Ga at 2.57 (×2) and 2.81 (×4) Å and 4 Se at 2.89 Å.", "largest_moments_μB": ["Ti 1.59", "Se 0.06", "Se 0.06"], "Bader_charges_e": ["Ti +1.20"], "one_electron_levels_in_the_gap_eV": {"HSE06": ["2.25: up, empty, 39% on Ga, 39% on Ti, 22% on Se", "2.48: up, empty, 38% on Ga, 38% on Ti, 24% on Se", "2.59: up, empty, 55% on Se, 44% on Ga", "2.64: up, empty, 57% on Ga, 38% on Se, 5% on Ti", "2.74 (×2): up, empty, 46% on Ga, 44% on Se, 10% on Ti", "2.82: up, empty, 60% on Ga, 39% on Se", "2.32: down, empty, 40% on Se, 30% on Ga, 29% on Ti", "2.50: down, empty, 59% on Ga, 30% on Se, 11% on Ti", "2.61: down, empty, 55% on Se, 44% on Ga", "2.67: down, empty, 47% on Ga, 34% on Se, 19% on Ti", "2.74: down, empty, 49% on Ga, 35% on Se, 16% on Ti", "2.80 (×2): down, empty, 53% on Ga, 46% on Se"], "r²SCAN+rVV10 with spin–orbit coupling": ["0.02: filled", "0.38: filled", "1.56: empty", "1.71: empty", "1.84: empty", "1.97: empty", "2.20 (×2): empty", "2.23 (×2): empty", "2.28 (×3): empty", "2.33: empty", "2.37: empty", "2.43 (×2): empty", "2.47: empty"]}, "charge_correction_eV": 2.91, "nearest_atoms": ["Ti 0.00 0.00 0.00", "Ga -1.91 -1.10 1.32", "Ga -1.91 -1.10 -1.32", "Ga 2.39 -0.72 1.29", "Ga 2.39 -0.72 -1.29", "Ga 0.57 2.43 1.29", "Ga 0.57 2.43 -1.28", "Se 0.31 -1.89 2.16", "Se 0.32 -1.90 -2.15", "Se -1.48 1.22 2.16", "Se -1.48 1.22 -2.16", "Se 2.38 1.37 2.55", "Se 2.37 1.37 -2.55"], "next_states_found": [{"higher_by_eV": {"HSE06": 0.11}, "net_spin_μB": 2, "structure": "One Ti lies 0.32 Å from the sheet's middle plane, in a hollow, with 6 Ga at 2.59 (×2), 2.74 (×2), 2.76 and 3.05 Å and 4 Se at 2.76, 2.97 and 2.99 (×2) Å."}, {"higher_by_eV": {"HSE06": 0.35}, "net_spin_μB": 2, "structure": "One Ti lies in the sheet's middle plane, in line with a site of Se along the normal, with 2 Se at 2.52 Å and 6 Ga at 2.62 (×2) and 2.78 (×4) Å."}]}, {"charge": 1, "method": "HSE06", "net_spin_μB": 1, "structure": "One Ti lies in the sheet's middle plane, in a hollow, with 6 Ga at 2.50 (×2) and 2.88 (×4) Å and 2 Se at 2.59 Å. Of the host's atoms, these have drawn apart: Ga–Ga from 2.46 to 3.08 Å.", "largest_moments_μB": ["Ti 0.90"], "Bader_charges_e": ["Ti +1.18"], "one_electron_levels_in_the_gap_eV": {"HSE06": ["0.06: up, filled, 43% on Ti, 31% on Se, 26% on Ga", "0.24: up, filled, 38% on Se, 38% on Ti, 25% on Ga", "2.26: up, empty, 48% on Ti, 32% on Ga, 20% on Se", "2.40: up, empty, 53% on Ga, 29% on Se, 18% on Ti", "2.45: up, empty, 60% on Ti, 23% on Se, 16% on Ga", "0.52: down, filled, 40% on Se, 32% on Ti, 29% on Ga", "2.42: down, empty, 48% on Ga, 26% on Se, 26% on Ti", "2.50: down, empty, 43% on Ti, 35% on Ga, 22% on Se", "2.57: down, empty, 54% on Ga, 30% on Se, 16% on Ti", "2.75: down, empty, 51% on Ti, 28% on Se, 21% on Ga"], "r²SCAN+rVV10 with spin–orbit coupling": ["0.45: filled", "0.66 (×2): filled", "1.63: empty", "1.71: empty", "1.97: empty", "2.04 (×2): empty", "2.18: empty", "2.21: empty", "2.33: empty", "2.42: empty"]}, "charge_correction_eV": 0.74, "nearest_atoms": ["Ti 0.00 0.00 -0.01", "Ga 1.70 0.99 -1.54", "Ga 1.71 0.99 1.53", "Se -0.60 -0.35 -2.50", "Se -0.60 -0.34 2.49", "Ga -2.46 0.79 -1.29", "Ga -0.55 -2.52 -1.29", "Ga -2.46 0.79 1.28", "Ga -0.55 -2.52 1.28"], "next_states_found": [{"higher_by_eV": {"HSE06": 0.0}, "net_spin_μB": 3, "structure": "One Ti lies in the sheet's middle plane, in line with a site of Se along the normal, with 6 Ga at 2.62 (×4) and 2.68 (×2) Å and 2 Se at 2.66 Å."}, {"higher_by_eV": {"HSE06": 0.11}, "net_spin_μB": 3, "structure": "One Ti lies 0.67 Å from the sheet's middle plane, in a hollow, with 6 Ga at 2.52 (×3) and 2.88 (×3) Å and 3 Se at 2.80 Å."}]}, {"charge": 0, "method": "HSE06", "net_spin_μB": 2, "structure": "One Ti lies in the sheet's middle plane, in a hollow, with 6 Ga at 2.52 (×2) and 2.71 (×4) Å and 2 Se at 2.77 Å. Of the host's atoms, these have drawn apart: Ga–Ga from 2.46 to 3.16 Å.", "largest_moments_μB": ["Ti 1.46", "Se 0.09", "Se 0.09", "Ga 0.08", "Ga 0.08", "Ga 0.08", "Ga 0.08"], "Bader_charges_e": ["Ti +1.01"], "one_electron_levels_in_the_gap_eV": {"HSE06": ["0.78: up, filled, 39% on Se, 33% on Ti, 27% on Ga", "0.89: up, filled, 59% on Ti, 25% on Se, 15% on Ga", "0.93: up, filled, 57% on Ti, 24% on Ga, 19% on Se", "2.65: up, empty, 43% on Ga, 31% on Ti, 26% on Se", "1.15: down, filled, 43% on Se, 34% on Ga, 23% on Ti"], "r²SCAN+rVV10 with spin–orbit coupling": ["0.79: filled", "1.05 (×2): filled", "1.12: filled", "2.10: empty", "2.33 (×2): empty", "2.38: empty", "2.45: empty", "2.54: empty"]}, "nearest_atoms": ["Ti 0.00 0.00 0.00", "Ga 1.69 0.99 -1.58", "Ga 1.70 0.98 1.58", "Ga -0.39 -2.33 1.33", "Ga -2.21 0.84 1.33", "Ga -0.39 -2.33 -1.33", "Ga -2.21 0.84 -1.33", "Se -0.50 -0.28 2.72", "Se -0.49 -0.28 -2.72"], "next_states_found": [{"higher_by_eV": {"HSE06": 0.12}, "net_spin_μB": 2, "structure": "One Ti lies in the sheet's middle plane, in a hollow, with 6 Ga at 2.48 (×2) and 2.89 (×4) Å and 2 Se at 2.58 Å. Of the host's atoms, these have drawn apart: Ga–Ga from 2.46 to 2.99 Å."}, {"higher_by_eV": {"HSE06": 0.13}, "net_spin_μB": 4, "structure": "One Ti lies in the sheet's middle plane, in line with a site of Se along the normal, with 6 Ga at 2.59 Å and 2 Se at 2.68 Å."}]}, {"charge": -1, "method": "HSE06", "net_spin_μB": 1, "structure": "One Ti lies in the sheet's middle plane, in line with a site of Se along the normal, with 6 Ga at 2.56 Å and 2 Se at 3.02 Å. Of the host's atoms, these have drawn apart: Ga–Ga from 2.46 to 3.08 Å and Ga–Ga from 2.46 to 3.09 Å.", "largest_moments_μB": ["Ti 0.72", "Ga 0.07", "Ga 0.07"], "Bader_charges_e": ["Ti +0.97"], "one_electron_levels_in_the_gap_eV": {"HSE06": ["0.03 (×2): up, filled, 63% on Se, 36% on Ga", "1.08: up, filled, 36% on Se, 34% on Ti, 30% on Ga", "1.24: up, filled, 37% on Ti, 34% on Se, 28% on Ga", "1.52: up, filled, 52% on Ti, 29% on Ga, 19% on Se", "0.05 (×2): down, filled, 62% on Se, 36% on Ga", "1.30: down, filled, 38% on Se, 33% on Ga, 29% on Ti", "1.49: down, filled, 37% on Se, 32% on Ga, 32% on Ti"], "r²SCAN+rVV10 with spin–orbit coupling": ["0.03 (×4): filled", "1.09: filled", "1.26 (×2): filled", "1.46: filled", "1.59: filled", "2.35: empty", "2.45 (×3): empty", "2.56: empty"]}, "charge_correction_eV": 0.74, "nearest_atoms": ["Ti 0.00 0.00 0.00", "Ga 1.71 1.13 -1.54", "Ga -0.12 -2.04 1.54", "Ga -0.12 -2.04 -1.54", "Ga 1.71 1.12 1.54", "Ga -1.85 1.06 -1.43", "Ga -1.85 1.07 1.43", "Se -0.12 0.07 -3.01", "Se -0.12 0.07 3.01"], "next_states_found": [{"higher_by_eV": {"HSE06": 0.04}, "net_spin_μB": 3, "structure": "One Ti lies in the sheet's middle plane, in line with a site of Se along the normal, with 6 Ga at 2.50 (×2), 2.62 (×2) and 2.65 (×2) Å and 2 Se at 2.79 Å. Of the host's atoms, these have drawn apart: Ga–Ga from 2.46 to 2.98 Å."}, {"higher_by_eV": {"HSE06": 0.08}, "net_spin_μB": 1, "structure": "One Ga lies 0.70 Å inwards and 1.32 Å sideways from a site of Ga, with 3 Ga at 2.59, 2.85 and 2.90 Å, 2 Se at 2.60 and 2.78 Å and 1 Ti at 2.93 Å. From it, that site's other neighbours are 1 Se at 4.12 Å. One Ti lies 0.90 Å from the sheet's middle plane, in a hollow, with 6 Ga at 2.50, 2.74 (×2), 2.78, 2.93 and 3.36 Å and 3 Se at 2.53, 2.71 and 2.98 Å."}]}, {"charge": -2, "method": "HSE06", "net_spin_μB": 2, "structure": "One Ga lies 0.60 Å inwards and 1.26 Å sideways from a site of Ga, with 3 Ga at 2.57, 2.82 and 2.89 Å, 2 Se at 2.59 and 2.75 Å and 1 Ti at 2.87 Å. From it, that site's other neighbours are 1 Se at 3.95 Å. One Ti lies 0.81 Å from the sheet's middle plane, in a hollow, with 6 Ga at 2.58 (×2), 2.73 (×3) and 2.87 Å and 3 Se at 2.69, 2.75 and 2.87 Å.", "largest_moments_μB": ["Ti 1.49", "Ga 0.08", "Se 0.07", "Se 0.06", "Se 0.06"], "Bader_charges_e": ["Ga +0.24", "Ti +1.10"], "one_electron_levels_in_the_gap_eV": {"HSE06": ["0.06: up, filled, 64% on Se, 35% on Ga", "0.13: up, filled, 64% on Se, 35% on Ga", "0.86: up, filled, 38% on Se, 33% on Ti, 29% on Ga", "1.16: up, filled, 47% on Ti, 30% on Se, 23% on Ga", "1.24: up, filled, 54% on Ti, 27% on Se, 18% on Ga", "1.51: up, filled, 51% on Ga, 31% on Se, 17% on Ti", "0.08: down, filled, 65% on Se, 35% on Ga", "0.14: down, filled, 64% on Se, 35% on Ga", "1.17: down, filled, 46% on Ga, 46% on Se, 8% on Ti", "1.66: down, filled, 51% on Ga, 39% on Se, 10% on Ti"], "r²SCAN+rVV10 with spin–orbit coupling": ["0.03: filled", "0.07 (×2): filled", "0.13 (×2): filled", "0.88: filled", "1.10: filled", "1.27: filled", "1.37: filled", "1.50: filled", "1.58: filled", "2.41: empty"]}, "charge_correction_eV": 2.93, "nearest_atoms": ["Ga -1.32 0.07 0.62", "Ti 1.52 0.45 0.76", "Se -2.12 -1.62 2.41", "Se 1.73 -1.62 2.47", "Ga 0.15 -0.46 -1.42", "Ga 3.73 -0.73 1.32", "Se -0.19 1.72 2.51", "Ga 1.60 2.97 1.27", "Ga 3.16 -0.26 -1.29", "Ga 1.71 2.22 -1.30", "Ga -2.06 2.72 1.23", "Se 3.54 1.64 2.41", "Ga -4.05 -0.56 1.33", "Ga -3.87 -0.49 -1.11", "Ga -2.01 2.69 -1.23", "Se -2.06 -1.60 -2.33", "Se -4.01 1.69 2.41", "Ga 1.68 -3.64 1.17", "Ga -2.10 -3.74 1.24", "Se -0.29 1.71 -2.67"], "next_states_found": [{"higher_by_eV": {"HSE06": 0.12}, "net_spin_μB": 2, "structure": "One Ga lies 0.34 Å from the sheet's middle plane, in a hollow, with 3 Ga at 2.54, 2.83 and 2.85 Å, 2 Se at 2.64 and 2.80 Å and 1 Ti at 2.76 Å. One Ti lies 0.22 Å inwards and 1.32 Å sideways from a site of Ga, with 2 Se at 2.51 and 2.75 Å and 6 Ga at 2.59, 2.71 (×2), 2.76, 3.16 and 3.32 Å. From it, that site's other neighbours are 1 Se at 3.53 Å. Of the host's atoms, these have drawn together: Ga–Ga from 3.78 to 2.78 Å. The sheet bends by 0.2 Å across the cell."}, {"higher_by_eV": {"HSE06": 0.21}, "net_spin_μB": 0, "structure": "One Ga lies 0.68 Å inwards and 1.28 Å sideways from a site of Ga, with 3 Ga at 2.56, 2.79 and 2.92 Å, 2 Se at 2.62 and 2.71 Å and 1 Ti at 2.98 Å. From it, that site's other neighbours are 1 Se at 3.88 Å. One Ti lies 0.78 Å from the sheet's middle plane, in a hollow, with 6 Ga at 2.49, 2.52, 2.69, 2.74 (×2) and 2.98 Å and 3 Se at 2.61, 2.71 and 3.05 Å."}]}], "lowest_neutral_shapes_of_the_search": [{"method": "r²SCAN+rVV10, roughly, in the small cell", "above_the_lowest_eV": 0.0, "net_spin_μB": 2, "structure": "One Ti lies in the sheet's middle plane, in a hollow, with 6 Ga at 2.50 (×2) and 2.67 (×4) Å and 2 Se at 2.79 Å. Of the host's atoms, these have drawn apart: Ga–Ga from 2.43 to 3.12 Å."}, {"method": "r²SCAN+rVV10, roughly, in the small cell", "above_the_lowest_eV": 0.09, "net_spin_μB": 4, "structure": "One Ti lies in the sheet's middle plane, in line with a site of Se along the normal, with 6 Ga at 2.58 Å and 2 Se at 2.67 Å."}, {"method": "r²SCAN+rVV10, roughly, in the small cell", "above_the_lowest_eV": 0.11, "net_spin_μB": 0, "structure": "One Ti lies in the sheet's middle plane, in line with a site of Se along the normal, with 6 Ga at 2.57 Å and 2 Se at 2.96 Å. Of the host's atoms, these have drawn apart: Ga–Ga from 2.43 to 3.00 Å and Ga–Ga from 2.43 to 3.01 Å (×2)."}, {"method": "r²SCAN+rVV10, roughly, in the small cell", "above_the_lowest_eV": 0.19, "net_spin_μB": 2, "structure": "One Ti lies in the sheet's middle plane, in a hollow, with 6 Ga at 2.45 (×2) and 2.85 (×4) Å and 2 Se at 2.58 Å. Of the host's atoms, these have drawn apart: Ga–Ga from 2.43 to 2.96 Å."}], "the_same_neutral_atoms_as_another_defect": {"lower_by_eV": {"HSE06": 0.92, "r²SCAN+rVV10": 0.61}, "method": "HSE06", "net_spin_μB": 2, "structure": "One Ga lies 1.90 Å beyond the sheet's outer plane of atoms, in a hollow, with 3 Se at 2.91 Å and 1 Ti at 3.52 Å. One Ti lies 0.37 Å outwards from a site of Ga, with 3 Se at 2.54 and 2.57 (×2) Å and 1 Ga at 2.68 Å."}, "run_times": ["r²SCAN+rVV10 single point in our DFT code (48 atoms): 17 s on 4 vCPUs (AMD EPYC).", "r²SCAN+rVV10 rough relaxations of the search, up to eight in turn, in our DFT code, 25 runs (49 atoms): 36 to 2,399 s each on 4 vCPUs (AMD EPYC 9755).", "relaxations with a learned potential, and not DFT (49 atoms): 4 s on one shared H100.", "r²SCAN+rVV10 single point in our DFT code, 7 runs (144 to 145 atoms): 64 to 408 s each on 16 vCPUs (AMD EPYC, AMD EPYC 9755).", "r²SCAN+rVV10 relaxation in our DFT code, 22 runs (145 atoms): 171 to 855 s each on 16 vCPUs (AMD EPYC 9755, Intel Xeon 6975P-C).", "HSE06 single point in our DFT code (144 atoms): 14 s on one H200.", "HSE06 relaxation in our DFT code, 27 runs (145 atoms): 15 to 63 s each on one H100.", "r²SCAN+rVV10 search for a lower electronic state in our DFT code, 10 runs (145 atoms): 584 to 2,906 s each on 16 vCPUs (AMD EPYC 9755, Intel Xeon 6975P-C).", "HSE06 search for a lower electronic state in our DFT code, 10 runs (145 atoms): 51 to 179 s each on one H100.", "screened hybrid single point in our DFT code (144 atoms): 48 s on one H200.", "screened hybrid single point with a search for a lower electronic state in our DFT code, 5 runs (145 atoms): 182 to 210 s each on one H100.", "rev-vdW-DF2 single point in our DFT code (144 atoms): 47 s on 16 vCPUs (AMD EPYC).", "rev-vdW-DF2 relaxation with a search for a lower electronic state in our DFT code, 5 runs (145 atoms): 415 to 634 s each on 16 vCPUs (AMD EPYC 9755, Intel Xeon 6975P-C).", "r²SCAN+rVV10 spin–orbit single point in our DFT code (144 atoms): 16 s on one H200.", "r²SCAN+rVV10 spin–orbit single point with a search for a lower electronic state in our DFT code, 5 runs (145 atoms): 51 to 71 s each on one H100."]}